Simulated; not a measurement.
{"formula": "Bi12SiO20", "space_group": "I23", "property": "a first look at the mean thermal expansion and, from orthorhombic up, each axis's", "method": {"name": "quasi-harmonic phonons in a learned potential, starting from the crystal as relaxed in r²SCAN", "program": "the learned potential PET-OMat", "settings": {"potential": "PET-OMat"}, "run_in": "PET-OMat", "in_general": "The potential, not DFT, relaxes the crystal, whose phonons are calculated with it pulled and pushed. Grüneisen's relation gives the expansion, at the volume of 0 K. A potential's phonons can change erratically with strain. Which axis expands most is often wrong. The potential gives the forces and stresses. Our own scripts relax the crystal and take its compliance and force constants by finite differences, phonopy interpolates those, and the scripts sum over the modes."}, "structure": {"cell": {"a": 10.147}, "sites": [["Bi", "24f", 0.0162, 0.1759, 0.3178], ["Si", "2a", 0, 0, 0], ["O", "8c", 0.1972, 0.1972, 0.1972], ["O", "8c", 0.4061, 0.4061, 0.4061], ["O", "24f", 0.0136, 0.3667, 0.7503]], "relaxed_in": "r²SCAN", "starting_structure": "a measured one from the Crystallography Open Database"}, "values": {"mean_linear_thermal_expansion_at_300_K_by_a_learned_potential_in_10⁻⁶/K": null, "mean_linear_thermal_expansion_from_300_to_1000_K_by_a_learned_potential_in_10⁻⁶/K": null, "mean_Grüneisen_parameter_at_300_K_by_a_learned_potential": null, "thermal_pressure_coefficient_at_300_K_by_a_learned_potential_in_MPa/K": null, "Reuss_bulk_modulus_at_300_K_by_a_learned_potential_in_GPa": null, "heat_capacity_at_constant_pressure_at_300_K_by_a_learned_potential_in_J/(K·mol_of_atoms)": null, "thermal_expansion_along_a_at_300_K_by_a_learned_potential_in_10⁻⁶/K": null, "thermal_expansion_along_b_at_300_K_by_a_learned_potential_in_10⁻⁶/K": null, "thermal_expansion_along_c_at_300_K_by_a_learned_potential_in_10⁻⁶/K": null}, "notes_on_the_results": {"notes": ["Thermal expansion, quasi-harmonic to first order, in the learned potential PET-OMat, which learned PBE. The potential itself relaxed the crystal, to 16.29 Å³ per atom, and every value here is for that structure, which DFT didn't relax. The expansion isn't settled, since some modes change so steeply with strain that the approximation fails by 300 K, as it does near a soft mode or in a very anharmonic crystal. Taken at face value it gives a mean linear coefficient of 22.3 × 10⁻⁶/K. The numbers that follow may be far off, and aren't counted as results. The phonons are on a dense mesh, with the crystal pulled and pushed a little. It leaves out electrons, spins, defects, melting and other changes of phase, and any anharmonicity beyond the modes' shift with strain.", "At 300 K the mean linear coefficient is 22.3 × 10⁻⁶/K. The mean coefficient is 18.0 at 100 K, 21.2 at 200 K, 22.9 at 400 K, 23.2 at 500 K and 23.4 at 700 K. By 1000 K its mean length has changed by over 1.7%, beyond which this first-order theory isn't trusted. At face value, and if the crystal stays solid, it gives an average of 23.3 from 300 to 1000 K, which isn't counted as a result. The modes and the stiffness are kept as at 0 K, so a real crystal's coefficient usually rises further when hot.", "At 300 K the coefficient is the mean Grüneisen parameter, 1.65, times the heat capacity, 2.11 J/(K cm³), over three times the bulk modulus, 52.0 GPa by Reuss's bound, all at the volume that zero-point motion gives at 0 K. The first two multiply to the thermal pressure coefficient, by which the pressure rises at fixed volume: 3.49 MPa/K.", "The lowest third of the modes, at 74 cm⁻¹ on average and with 88% of their kinetic energy on Bi, have a Grüneisen parameter of 2.84, and add 15.1 × 10⁻⁶/K to the mean coefficient. For the middle third (222 cm⁻¹, 80% on O) those are 1.19 and 5.8, and for the highest (517 cm⁻¹, 91% on O) 0.43 and 1.4.", "Zero-point motion changes the static crystal's volume by +0.66%, and warming to 300 K by a further +1.63%. That takes the bulk modulus from the static crystal's 53.8 GPa to 47.8. The heat capacity at 300 K is 20.9 J/(K·mol of atoms) at constant volume, and 21.5 at constant pressure."]}, "run_times": {"this_calculation": ["The learned potential PET-OMat, relaxation (33 atoms): 10 s on 4 vCPUs (AMD EPYC).", "The learned potential PET-OMat, relaxation, and quasi-harmonic phonons in supercells (33-atom unit cell): 88 s on 16 vCPUs (AMD EPYC).", "Together these used 24 vCPU-minutes."]}}